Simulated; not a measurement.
{"formula": "YOF", "space_group": "R-3m", "property": "a dopant's or impurity's charge states, levels and formation energy", "of": {"defect": "P on O's site"}, "series": ["Guests on O's site in YOF (R-3m)", "P on O's site in different crystals"], "results": {"r²SCAN": {"method": {"name": "r²SCAN supercell at one k-point, searched from several starting structures in PBEsol, corrected for its size, and set against HSE06's band edges, with the energies of the states that are stable or nearly so from a larger supercell of 132 atoms", "program": "VASP 6.6.1 for the supercells and the alignment of the band edges, and our DFT code for the host's permittivities, gap in HSE06 and competing phases, with our own scripts for the search, the relaxations and the size correction", "known_error": "As it's run here, 23 levels of single acceptors were 0.20 eV from measured ones on average, or 48% of their mean depth, and mostly too deep. It gave no value for 1 more, which may be the harder ones. The tests of the method as it's run here weren't blind: the calculation, and our rules for which values count, were refined after results on those cases had been seen, though nothing was fitted to them. With earlier builds and no larger supercell, a blind test missed our pass mark on 15 acceptors, whose depths were 0.20 eV from measured ones on average (75% of the mean depth), and mostly too large. Formation energies were checked only for 8 interstitial 3d metals in Si, and were 0.43 eV (16%) from measured ones on average, and mostly too low.", "formation_energies": "They are VASP's, all lowered by 0.16 eV, which is our DFT code's difference from it on single points at a charge of +1, each with its own elements. That is because VASP's PAW files here are lighter. At a charge of +7 the shifted energy still lies about 0.16 eV above our DFT code's."}, "values": {"host_band_gap_in_HSE06_eV": 6.64, "stable_charges": [7, 5, 3, 1, -1], "further_charges_may_be_stable": true, "transition_levels": [{"charges": "+7/+5", "above_valence_band_eV": 2.5, "below_conduction_band_eV": 4.14}, {"charges": "+5/+3", "above_valence_band_eV": 2.82, "below_conduction_band_eV": 3.82}, {"charges": "+3/+1", "above_valence_band_eV": 2.95, "below_conduction_band_eV": 3.69}, {"charges": "+1/-1", "above_valence_band_eV": 3.32, "below_conduction_band_eV": 3.32}], "formation_energy_with_fermi_level_at_valence_band_top_eV": {"+7": -15.07, "+5": -10.06, "+4": -6.59, "+3": -4.43, "+2": -1.26, "+1": 1.48, "0": 4.84, "-1": 8.12}, "formation_energy_with_fermi_level_in_mid_gap_eV": 4.8, "growth_for_these_energies": {"favours_the_defect": "most", "chemical_potentials_from_elements_at_0_K_eV": {"P": -0.05, "O": -4.14}, "in_equilibrium_with": ["solid YP₅ from the Materials Project", "solid YP from the Materials Project", "solid Y₃O₂F₅ (structure by analogy)"]}, "capture_of_a_carrier": {"charge_before": 0, "captures": "electron", "zero_phonon_line_eV": 3.36, "relaxation_energy_eV": 0.98, "mean_phonon_energy_meV": 52, "huang_rhys_factor": 19.0, "classical_barrier_to_nonradiative_capture_eV": 1.44, "emission_peak_if_radiative_eV": 2.38, "emission_width_at_300_K_eV": 0.61}}, "bader_charges": {"method": "Bader's partition of r²SCAN's density in our DFT code, on VASP's structures and spins, in units of e. They are usually much smaller than formal charges.", "by_the_cell's_charge": {"+7": {"guest": 3.9, "atom_that_it_replaces": -1.44, "nearest_neighbours": [{"element": "O", "count": 4, "in_the_perfect_crystal": -1.44}]}, "+5": {"guest": 2.37, "atom_that_it_replaces": -1.44, "nearest_neighbours": [{"element": "O", "count": 3, "mean_charge": -1.54, "in_the_perfect_crystal": -1.44}]}, "+3": {"guest": 0.87, "atom_that_it_replaces": -1.44, "nearest_neighbours": [{"element": "O", "count": 2, "mean_charge": -1.49, "in_the_perfect_crystal": -1.44}]}, "+1": {"guest": -0.5, "atom_that_it_replaces": -1.44, "nearest_neighbours": [{"element": "O", "count": 1, "mean_charge": -1.42, "in_the_perfect_crystal": -1.44}]}, "−1": {"guest": -1.62, "atom_that_it_replaces": -1.44, "nearest_neighbours": [{"element": "Y", "count": 4, "mean_charge": 2.14, "in_the_perfect_crystal": 2.29}, {"element": "F", "count": 3, "mean_charge": -0.85, "in_the_perfect_crystal": -0.85}]}}}, "second_code": {"method": "Our DFT code repeated the stable states in r²SCAN as single points on VASP's structures and spins, with its own PAW files and its own energies of the elements. It then searched each for a lower electronic state, with the spin free and the atoms held. The structures, the band edges, any change in a larger supercell and any hydrogen-like estimate are taken from the first calculation, so those aren't checked.", "levels_above_valence_band": {"(+7/+5)": {"VASP_eV": 2.5, "dft_eV": 2.54, "difference_as_percent_of_the_gap": 0.6}, "(+5/+3)": {"VASP_eV": 2.82, "dft_eV": 2.85, "difference_as_percent_of_the_gap": 0.5}, "(+3/+1)": {"VASP_eV": 2.95, "dft_eV": 2.96, "difference_as_percent_of_the_gap": 0.2}, "(+1/−1)": {"VASP_eV": 3.32, "dft_eV": 3.32, "difference_as_percent_of_the_gap": 0.0}}, "formation_energy_from_the_elements_in_mid_gap": {"VASP_eV": 9.05, "dft_eV": 8.89, "difference_as_percent": -1.8}, "search_by_charge": {"+7": "It found no state more than 0.05 eV lower.", "+5": "It found no state more than 0.05 eV lower.", "+3": "It found no state more than 0.05 eV lower.", "+1": "It found no state more than 0.05 eV lower.", "−1": "It found no state more than 0.05 eV lower."}}, "g0w0": {"method": "Our DFT code ran G₀W₀ from r²SCAN, without spin–orbit coupling, on the host's own cell, with a k-mesh of 8×8×4, and on the defect's closed shells, with the supercell's 66 sites and one k-point. A closed shell's quasiparticle gives the level with the atoms held, and our own code corrects that for the cell's size, taking its charge as a point. VASP's energy of the relaxation that follows is added where an electron leaves, and subtracted where one arrives. A level that takes several electrons at once is the mean of its steps. These levels weren't converged in the cell's size or checked against measurements, and a d or f level can depend strongly on the functional from which G₀W₀ starts.", "host's_gap_eV": 7.62, "levels": {"(+3/+1)": {"r²SCAN's_level_as_percent_of_HSE06's_gap": 44, "G₀W₀'s_level_above_its_valence_band_eV": 3.45, "as_percent_of_its_gap": 45, "steps": [{"from_charge": 3, "to_charge": 2, "G₀W₀'s_level_with_the_atoms_held_eV": 6.09, "change_in_a_larger_supercell_eV": -0.2}, {"from_charge": 1, "to_charge": 2, "G₀W₀'s_level_with_the_atoms_held_eV": 1.94, "r²SCAN's_relaxation_energy_eV": 1.12, "change_in_a_larger_supercell_eV": 0.07}]}, "(+1/−1)": {"r²SCAN's_level_as_percent_of_HSE06's_gap": 50, "G₀W₀'s_level_above_its_valence_band_eV": 3.86, "as_percent_of_its_gap": 51, "steps": [{"from_charge": 1, "to_charge": 0, "G₀W₀'s_level_with_the_atoms_held_eV": 6.48, "r²SCAN's_relaxation_energy_eV": 2.58, "change_in_a_larger_supercell_eV": 0.05}, {"from_charge": -1, "to_charge": 0, "G₀W₀'s_level_with_the_atoms_held_eV": 2.86, "r²SCAN's_relaxation_energy_eV": 0.94, "change_in_a_larger_supercell_eV": -0.04}]}}}}, "HSE06": {"method": {"name": "HSE06 supercell at one k-point, with the atoms relaxed from where r²SCAN left them after a search in PBEsol, and corrected for its size, with r²SCAN's changes of energy in a larger supercell of 132 atoms", "program": "Our DFT code, after the semilocal runs in VASP 6.6.1, with our own scripts for the search, the relaxations and the size correction", "known_error": "As it's run here, 22 levels of single acceptors were 0.12 eV from measured ones on average, or 29% of their mean depth. It gave no value for 2 more, which may be the harder ones. The tests of the method as it's run here weren't blind: the calculation, and our rules for which values count, were refined after results on those cases had been seen, though nothing was fitted to them."}, "values": {"host_band_gap_eV": 6.64, "stable_charges": [7, 5, 1, -1], "further_charges_may_be_stable": true, "transition_levels": [{"charges": "+7/+5", "above_valence_band_eV": 2.65, "below_conduction_band_eV": 3.99}, {"charges": "+5/+1", "above_valence_band_eV": 3.04, "below_conduction_band_eV": 3.59}, {"charges": "+1/-1", "above_valence_band_eV": 3.41, "below_conduction_band_eV": 3.23}]}}, "DD-RSH-CAM": {"method": {"name": "DD-RSH-CAM supercell at one k-point, with the atoms relaxed from where r²SCAN left them after a search in PBEsol, and corrected for its size, with r²SCAN's changes of energy in a larger supercell of 132 atoms", "program": "Our DFT code, after the semilocal runs in VASP 6.6.1, with our own scripts for the search, the relaxations and the size correction", "known_error": "As it's run here, 20 levels of single acceptors were 0.53 eV from measured ones on average, or 122% of their mean depth, and mostly too deep. We count that as a miss. It gave no value for 4 more, which may be the harder ones. The tests of the method as it's run here weren't blind: the calculation, and our rules for which values count, were refined after results on those cases had been seen, though nothing was fitted to them."}, "values": {"host_band_gap_eV": 8.52, "stable_charges": [7, 5, 1, -1], "transition_levels": [{"charges": "+7/+5", "above_valence_band_eV": 4.03, "below_conduction_band_eV": 4.49}, {"charges": "+5/+1", "above_valence_band_eV": 4.38, "below_conduction_band_eV": 4.14}, {"charges": "+1/-1", "above_valence_band_eV": 4.59, "below_conduction_band_eV": 3.94}]}}}, "formation_energy_from_the_elements_in_mid_gap": {"about": "The guest comes from its element at 0 K, and any atom that it replaces returns to its own, so no compound limits their chemical potentials. The Fermi level is in the middle of HSE06's gap, and each method has its own lowest charge there. The elements have r²SCAN's structures and magnetic orders in each method, but for weak moments and moves worth under 0.05 eV, and any change that r²SCAN found in a larger supercell is added in each. Unless it's noted otherwise, the r²SCAN and rev-vdW-DF2 values are VASP's, shifted by our DFT code's difference from it on single points in r²SCAN. The HSE06 value comes from the same code and supercells as its levels, with no dispersion forces. The rev-vdW-DF2 value comes from single points in VASP on r²SCAN's structures and spins, at each charge within 0.5 eV of the lowest in r²SCAN. HSE06's and rev-vdW-DF2's formation energies haven't been checked against measurements. The charge in mid-gap is +1 in r²SCAN, +1 in HSE06, −1 in rev-vdW-DF2.", "r²SCAN": {"program": "VASP, shifted towards our DFT code", "charge": 1, "energy_eV": 8.89}, "HSE06": {"program": "our DFT code", "charge": 1, "energy_eV": 8.49, "by_charge_with_fermi_level_at_valence_band_top_eV": {"+7": -12.3, "+5": -7.01, "+1": 5.17, "−1": 12.0}}, "rev-vdW-DF2": {"program": "VASP, shifted towards our DFT code", "charge": -1, "energy_eV": 8.7}, "agreement": {"on_the_sign": "they agree", "spread_eV": 0.4, "spread_as_percent_of_the_mean_size": 5}}, "explaining_quantities": {"about": "These are for the first supercell, and the charges that came out stable, except those whose energy is only an estimate. Each functional relaxes from the last one's structure, and stops once it's predicted to gain under 8 meV more (16 in r²SCAN, after its first step), so distances may be a few hundredths of an Å off its own minimum, or still the last one's. One k-point can split bonds that should be equal, by as much as 6% for a soft centre in a narrow gap, and so a splitting of that size doesn't show a real distortion. A guest's move off its site may be false too. Orbitals are Kohn–Sham ones at the supercell's one k-point, which misses the band edges, and count from that functional's own valence-band top with no correction for the cell's charge, so they aren't transition levels. The nearest atoms needn't all be bonded.", "host_band_edges_on_r²SCAN's_structure_with_the_mean_potentials_aligned": {"r²SCAN": {"valence_band_top_eV": 0.0, "conduction_band_bottom_eV": 5.5}, "HSE06": {"valence_band_top_eV": -0.74, "conduction_band_bottom_eV": 5.89}}, "host_static_permittivity_in_r²SCAN_principal_values": [11.8, 12.6, 12.6], "r²SCAN": {"moments_and_shares": "within VASP's atomic spheres", "nearest_atoms_of_the_replaced_atom_Å": {"Y": [2.26, 2.26, 2.26, 2.27], "F": [2.72, 2.72, 2.72], "O": [2.78, 2.78, 2.78]}, "by_charge": {"+7": {"nearest_atoms_Å": {"O": [1.54, 1.54, 1.55, 2.69], "F": [2.65, 2.68], "Y": [2.89, 2.89, 2.91]}, "guest_off_its_site_Å": 2.47, "largest_move_of_a_host_atom_Å": 2.78, "the_cell's_moment_μB": 0, "highest_filled_orbital": {"eV": 0.1, "percent_on_the_guest": 0}, "lowest_empty_orbital": {"eV": 5.55, "percent_on_the_guest": 2}}, "+5": {"nearest_atoms_Å": {"O": [1.61, 1.62, 2.64], "F": [2.55, 2.92], "Y": [2.66, 2.8, 2.86, 3.12]}, "guest_off_its_site_Å": 2.39, "largest_move_of_a_host_atom_Å": 2.48, "the_cell's_moment_μB": 0, "highest_filled_orbital": {"eV": 0.96, "percent_on_the_guest": 26}, "lowest_empty_orbital": {"eV": 5.02, "percent_on_the_guest": 8}}, "+3": {"nearest_atoms_Å": {"O": [1.69, 3.08], "Y": [2.47, 2.62, 2.75, 2.94], "F": [2.9, 2.98, 3.06]}, "guest_off_its_site_Å": 0.71, "largest_move_of_a_host_atom_Å": 0.82, "the_cell's_moment_μB": 0, "highest_filled_orbital": {"eV": 2.04, "percent_on_the_guest": 34}, "lowest_empty_orbital": {"eV": 4.81, "percent_on_the_guest": 14}}, "+1": {"nearest_atoms_Å": {"O": [1.8, 2.97, 3.02], "Y": [2.46, 2.5, 2.67, 2.72], "F": [2.87, 2.91, 2.97]}, "guest_off_its_site_Å": 0.51, "largest_move_of_a_host_atom_Å": 0.59, "the_cell's_moment_μB": 0, "highest_filled_orbital": {"eV": 2.07, "percent_on_the_guest": 38}, "lowest_empty_orbital": {"eV": 4.62, "percent_on_the_guest": 19}}, "-1": {"no_atom_moved_in_this_functional": true, "nearest_atoms_Å": {"Y": [2.49, 2.5, 2.5, 2.61], "F": [2.84, 2.85, 2.89], "O": [3.06, 3.12, 3.13]}, "guest_off_its_site_Å": 0.39, "largest_move_of_a_host_atom_Å": 0.46, "the_cell's_moment_μB": 0, "highest_filled_orbital": {"eV": 2.26, "percent_on_the_guest": 43}, "lowest_empty_orbital": {"eV": 5.45, "percent_on_the_guest": 0}}}}, "HSE06": {"moments_and_shares": "Hirshfeld's and Voronoi's, in our DFT code", "nearest_atoms_of_the_replaced_atom_Å": {"Y": [2.26, 2.26, 2.26, 2.26], "F": [2.72, 2.72, 2.72], "O": [2.78, 2.78, 2.78]}, "by_charge": {"+7": {"nearest_atoms_Å": {"O": [1.54, 1.54, 1.55, 2.7], "F": [2.65, 2.69], "Y": [2.88, 2.89, 2.91]}, "guest_off_its_site_Å": 2.46, "largest_move_of_a_host_atom_Å": 2.78, "the_cell's_moment_μB": 0, "highest_filled_orbital": {"eV": 0.08, "percent_on_the_guest": 0}, "lowest_empty_orbital": {"eV": 6.68, "percent_on_the_guest": 2}}, "+5": {"nearest_atoms_Å": {"O": [1.61, 1.62, 2.63], "F": [2.55, 2.93], "Y": [2.65, 2.8, 2.86, 3.12]}, "guest_off_its_site_Å": 2.39, "largest_move_of_a_host_atom_Å": 2.49, "the_cell's_moment_μB": 0, "highest_filled_orbital": {"eV": 1.17, "percent_on_the_guest": 37}, "lowest_empty_orbital": {"eV": 6.18, "percent_on_the_guest": 15}}, "+1": {"nearest_atoms_Å": {"O": [1.79, 2.97, 3.03], "Y": [2.46, 2.52, 2.67, 2.72], "F": [2.85, 2.9, 2.97]}, "guest_off_its_site_Å": 0.5, "largest_move_of_a_host_atom_Å": 0.6, "the_cell's_moment_μB": 0, "highest_filled_orbital": {"eV": 2.46, "percent_on_the_guest": 54}, "lowest_empty_orbital": {"eV": 5.95, "percent_on_the_guest": 31}}, "-1": {"nearest_atoms_Å": {"Y": [2.49, 2.49, 2.49, 2.59], "F": [2.84, 2.87, 2.9], "O": [3.05, 3.11, 3.12]}, "guest_off_its_site_Å": 0.38, "largest_move_of_a_host_atom_Å": 0.46, "the_cell's_moment_μB": 0, "highest_filled_orbital": {"eV": 2.55, "percent_on_the_guest": 59}, "lowest_empty_orbital": {"eV": 6.54, "percent_on_the_guest": 4}}}}, "DD-RSH-CAM": {"moments_and_shares": "Hirshfeld's and Voronoi's, in our DFT code", "nearest_atoms_of_the_replaced_atom_Å": {"Y": [2.26, 2.26, 2.26, 2.26], "F": [2.72, 2.72, 2.72], "O": [2.77, 2.77, 2.77]}, "by_charge": {"+7": {"nearest_atoms_Å": {"O": [1.52, 2.71], "F": [2.65, 2.69], "Y": [2.89, 2.9, 2.91]}, "guest_off_its_site_Å": 2.45, "largest_move_of_a_host_atom_Å": 2.8, "the_cell's_moment_μB": 0, "highest_filled_orbital": {"eV": 0.04, "percent_on_the_guest": 0}, "lowest_empty_orbital": {"eV": 8.5, "percent_on_the_guest": 2}}, "+5": {"nearest_atoms_Å": {"O": [1.59, 1.59, 2.66], "F": [2.56, 2.93], "Y": [2.66, 2.8, 2.84, 3.13]}, "guest_off_its_site_Å": 2.38, "largest_move_of_a_host_atom_Å": 2.5, "the_cell's_moment_μB": 0, "highest_filled_orbital": {"eV": 1.52, "percent_on_the_guest": 41}, "lowest_empty_orbital": {"eV": 8.05, "percent_on_the_guest": 14}}, "+1": {"nearest_atoms_Å": {"O": [1.77, 2.98, 3.04], "Y": [2.46, 2.53, 2.68, 2.74], "F": [2.86, 2.92, 2.99]}, "guest_off_its_site_Å": 0.51, "largest_move_of_a_host_atom_Å": 0.61, "the_cell's_moment_μB": 0, "highest_filled_orbital": {"eV": 2.93, "percent_on_the_guest": 56}, "lowest_empty_orbital": {"eV": 7.9, "percent_on_the_guest": 29}}, "-1": {"nearest_atoms_Å": {"Y": [2.5, 2.51, 2.51, 2.61], "F": [2.88, 2.91, 2.94], "O": [3.06, 3.13, 3.14]}, "guest_off_its_site_Å": 0.39, "largest_move_of_a_host_atom_Å": 0.51, "the_cell's_moment_μB": 0, "highest_filled_orbital": {"eV": 3.05, "percent_on_the_guest": 61}, "lowest_empty_orbital": {"eV": 8.39, "percent_on_the_guest": 4}}}}}, "structure": {"host": {"relaxed_in": "r²SCAN", "relaxed_by": "our DFT code", "cell": {"a": 3.796, "c": 18.899}, "sites": [["Y", "6c", 0, 0, 0.2415], ["O", "6c", 0, 0, 0.1213], ["F", "6c", 0, 0, 0.3695]], "starting_structure": "a measured one from the Crystallography Open Database"}, "defect_in_r²SCAN": {"supercell_vectors_Å": [[7.592, -6.575, 0.0], [-7.592, -2.192, 6.3], [-1.898, -7.671, -6.3]], "the_16_nearest_atoms_from_the_guest_by_charge_Å": {"+7": [["O", 0.01, -0.08, -1.53], ["O", -1.25, -0.74, 0.53], ["O", 0.05, 1.45, 0.52], ["O", 1.26, -0.74, 0.5], ["F", 2.07, 1.37, -0.93], ["F", 0.05, 0.07, 2.68], ["O", -2.1, 1.44, -0.88], ["Y", 2.22, -0.84, -1.64], ["Y", -2.29, -0.66, -1.64], ["Y", 0.02, -2.16, 1.96], ["Y", -2.08, 1.42, 1.54], ["Y", 2.04, 1.41, 1.67], ["Y", -0.16, 2.58, -1.57], ["F", -1.65, -2.78, -2.23], ["F", 1.61, -2.89, -2.29], ["O", 0.0, -4.02, 0.89]], "+5": [["O", -0.31, -0.1, -1.55], ["O", -0.27, 1.55, 0.35], ["O", 1.61, -0.06, 0.17], ["F", -0.11, 0.23, 2.54], ["O", -2.48, -0.59, 0.7], ["Y", -0.81, -1.84, 1.74], ["Y", 1.87, -0.54, -2.02], ["Y", 1.6, 1.75, 1.61], ["F", 1.48, 1.78, -1.78], ["Y", -2.64, -0.43, -1.6], ["O", -2.49, 1.7, -1.03], ["Y", -2.54, 1.61, 1.26], ["Y", -0.58, 2.75, -1.71], ["F", 1.34, -2.36, 2.13], ["O", -0.57, -3.74, 0.68], ["F", 1.18, -2.61, -2.56]], "+3": [["O", 1.36, 0.5, 0.81], ["O", -1.32, 0.5, 0.92], ["Y", 0.21, -0.84, 2.31], ["Y", -2.02, 0.84, -1.44], ["Y", 2.24, 0.84, -1.35], ["F", 0.21, 1.78, -2.28], ["Y", 0.16, -2.76, -1.0], ["F", -1.61, -1.44, -2.05], ["F", 1.87, -1.41, -1.97], ["O", 0.22, -2.77, 1.33], ["F", 0.18, 1.6, 2.87], ["O", -1.84, 2.83, -0.59], ["O", 2.1, 2.86, -0.53], ["O", -3.61, -0.37, -0.54], ["Y", -1.67, 2.82, 1.72], ["F", -1.79, -1.55, 2.87]], "+1": [["O", -1.14, 0.75, 1.18], ["Y", -1.83, 1.26, -1.05], ["Y", 0.63, -0.29, 2.4], ["Y", 0.36, -2.55, -0.72], ["Y", 2.41, 1.04, -0.73], ["F", 2.11, -1.17, -1.56], ["F", 0.37, 2.16, -1.92], ["O", 0.49, -2.44, 1.62], ["F", -1.55, -1.59, -1.98], ["O", 2.39, 0.91, 1.61], ["O", -3.4, -0.08, -0.27], ["O", -1.58, 3.23, -0.21], ["F", -1.44, -1.17, 3.14], ["F", -1.55, 0.88, -3.21], ["F", 0.31, 1.93, 3.17], ["O", -1.49, -3.54, -0.12]], "-1": [["Y", -2.13, 1.29, -0.15], ["Y", -0.04, -2.49, -0.19], ["Y", 2.16, 1.25, -0.18], ["Y", 0.0, -0.01, 2.61], ["F", -0.02, 2.49, -1.36], ["F", 2.16, -1.25, -1.39], ["F", -2.04, -1.51, -1.39], ["O", 0.0, -2.25, 2.08], ["O", 1.98, 1.14, 2.12], ["O", -1.99, 1.15, 2.12], ["F", -1.95, 1.03, -2.52], ["F", 1.97, 1.11, -2.55], ["F", 0.08, -2.28, -2.6], ["O", -3.84, -0.03, 0.35], ["O", 3.89, 0.02, 0.39], ["O", 1.9, -3.39, 0.38]]}}}, "notes": {"on all the methods": ["Charges from +7 to −1 were calculated, in a supercell of 66 atoms whose images lie 10.0 Å apart. There, at one mean-value k-point, away from Γ, VASP relaxed 139 defect structures with PBEsol, and then, with r²SCAN, the best at each charge that the defect held. A relaxation stops, often at its first step in the second functional, once it is predicted to gain under 4 meV more in the first or 8 meV in the second (16 after its first step), and that gain is counted. One that runs out of steps may have up to 50 meV left. The size correction (after Kumagai and Oba) uses a static permittivity of 11.8 to 12.6 by axis. Of the structures in PBEsol, 68 began from random distortions, at charges of +7, +5, +3, +2, +1, 0 and −1, and six of these came to no usable end. Where PBEsol left other forms near the best there, the lowest few were relaxed in r²SCAN too. Last, twelve in PBEsol began from the best structure of a nearby charge. That stage, with its finds carried to nearby charges, lowered the first supercell's own state by 0.44 eV at +7, 0.22 eV at +6, 0.09 eV at +5 and 0.06 eV at +1. Since the first supercell's size can decide between close structures, four more of them, at charges of +7 and +5, were relaxed in r²SCAN in a larger one too. For the charge +5 such a structure lies 0.33 eV (5% of HSE06's gap) below the earlier choice there, and 0.04 eV below it in the first supercell. It takes that one's place in both cells. A structure that was replaced didn't go on to the hybrids, in which it could be the lower.", "At a charge of +5 and +7 it has moved so far that it is really an interstitial beside a vacancy.", "Only the nearest neighbours are listed, so longer bonds may be left out.", "Every value leaves out spin–orbit coupling, which in r²SCAN hardly changes the host's gap.", "The host was relaxed with its symmetry kept. On a coarser k-mesh that both codes took, VASP's gap with the supercell's PAW files differs from our DFT code's in HSE06 by −0.002 eV (+0.0%), and in DD-RSH-CAM by +0.013 eV (+0.2%).", "DD-RSH-CAM's share of exact exchange comes from the electronic permittivity in r²SCAN, and wasn't made self-consistent. Fitted to the screening in the random-phase approximation on r²SCAN's bands, its inverse range is 1.47 Å⁻¹.", "The search can still miss a lower structure. In 91 settled defects of a random sample, twelve further random starting structures at each charge that they held lowered the least energy at some Fermi level by over 0.1 eV in 11, in r²SCAN's first supercell. The median of those falls was 0.4 eV (17% of the gap), and the largest 1.9 eV. Counting unstable charges too, 27 of 424 states fell by over 0.1 eV. This record's values include no such further random structures.", "At a charge of +7, +6, +5 and +1, the stage with random starts replaced the search's earlier state, for a gain of under 0.5 eV. That earlier state may not have gone on to any larger supercell or hybrid, where it could be the lower. ", "To scale any error here, 0.1 eV is 1.5% of this crystal's gap in HSE06. The tests and other runs of ours that the methods' notes cite mostly used earlier builds of the programs."], "on r²SCAN": ["Aligned by the mean electrostatic potential, HSE06's valence-band top lies 0.74 eV below r²SCAN's, and its conduction-band bottom 0.39 eV above r²SCAN's, whose gap is 5.50 eV with the supercell's settings. Unless it is said below, a deep level stays put while those edges move, so its depth changes by that edge's shift.", "With r²SCAN, VASP also relaxed the states that are stable or nearly so in a larger supercell, of 132 atoms whose images lie 12.8 Å apart, and corrected them likewise. That changed their energies by +0.44 eV at +7, +0.40 eV at +6, +0.27 eV at +5, +0.17 eV at +4, +0.04 eV at +3, −0.16 eV at +2, −0.08 eV at +1, −0.03 eV at 0 and −0.07 eV at −1. The results include those changes, while the structures and the relaxation that follows a capture are the first cell's. Any other charge takes the change of the nearest one that was repeated, or of that one's earlier structure where the larger cell chose another. Counting from the valence-band top, and with the structures that the larger cell chose, the first cell alone gave (+7/+5) at 2.59 eV; (+5/+3) at 2.93 eV; (+3/+1) at 3.01 eV; (+1/0) at 3.31 eV; (0/−1) at 3.32 eV. A still larger cell might move (+5/+3) by up to as much again, either way.", "The level (+7/+5) takes more than one electron at once (negative U), and there the charge +6 lies 1.12 eV higher. The level (+5/+3) takes more than one electron at once (negative U), and there the charge +4 lies 0.66 eV higher. The level (+3/+1) takes more than one electron at once (negative U), and there the charge +2 lies 0.22 eV higher. The level (+1/−1) takes more than one electron at once, but there the charge 0 lies 0.04 eV higher, so near that a negative U isn't shown.", "At a charge of −1, it has 4 Y at 2.49 to 2.61 Å and 3 F at 2.84 to 2.89 Å, where O had 4 Y at 2.26 Å and 3 F at 2.72 Å, and lies 0.4 Å off the site. At a charge of +1, it has 1 O at 1.80 Å, 1 Y at 2.46 Å and 2 F at 2.87 to 2.91 Å, where O had 4 Y at 2.26 Å and 3 F at 2.72 Å (of which 3 Y are now 2.50 to 2.72 Å away and 1 F is now 2.97 Å away), and lies 0.5 Å off the site. At a charge of +3, it has 2 O at 1.67 Å, 1 Y at 2.47 Å and 1 F at 2.90 Å, where O had 4 Y at 2.26 Å and 3 F at 2.72 Å (of which 3 Y are now 2.62 to 2.94 Å away and 2 F are now 2.98 to 3.06 Å away), and lies 0.7 Å off the site, and one O atom has moved 0.8 Å towards the defect's site. At a charge of +7, it has 4 O at 1.54 Å and 1 F at 2.65 Å, where O had 4 Y at 2.26 Å and 3 F at 2.72 Å (of which 4 Y are now 2.89 to 4.89 Å away and 2 F are now 4.59 to 4.69 Å away), and lies 2.5 Å off the site, and one F atom has moved 2.8 Å towards the defect's site.", "At a charge of 0 the defect can capture an electron from the conduction-band bottom, which frees 3.36 eV. The atoms then move, by 2.0 amu^½ Å in mass-weighted distance, and give 0.98 eV to phonons, so the emission peaks at 2.38 eV. Of that relaxation, 0.43 eV is the correction for the cell's size, mostly for the ions' polarisation beyond it. The motion and its forces are only those within the cell. By the forces that set off that motion, the phonons' mean energy is 52 meV, and so the Huang–Rhys factor is 19. That makes the band 0.53 eV wide at half its height in the cold, and 0.61 eV at 300 K. The two states' parabolas cross 1.4 eV up, which is the classical barrier to capture without light. Any error in HSE06's gap passes into these energies. This capture is at the level (0/−1), 3.28 eV above the valence-band top and 3.36 eV below the conduction-band bottom. That isn't among the levels above, since the state at a charge of 0 misses being stable by 0.04 eV where it comes nearest. In that state, with one unpaired electron and 54% of the atoms' spin on one P, it has 4 Y at 2.54 to 2.70 Å, 3 F at 2.77 to 2.87 Å and 3 O at 2.88 to 3.08 Å, where O had 4 Y at 2.26 Å, 3 F at 2.72 Å and 3 O at 2.78 Å, and lies 0.4 Å off the site. Stiff modes rule the phonons' mean energy, so the Huang–Rhys factor is a lower bound. The electron is taken from its band's edge, though by this method it first traps itself in this crystal, by perhaps 0.66 eV, which would lower the zero-phonon line by as much. In our tests of an earlier version of this method in GaN, emission peaks were 0.15 to 0.9 eV too low, or 4 to 26% of its gap.", "At a charge of +7 at least one starting structure didn't settle, or moved atoms too far out for this cell, and is left out. At a charge of +7 the correction for the cell's size is 7.2 eV. It takes the charge as a point, and hasn't been tested here at so high a charge, so what rests on that state is less sure than usual.", "With the Fermi level at the valence-band top, the formation energy is −11.45 eV at a charge of +6. By these runs that charge is never stable.", "F₂ and O₂ are taken as no richer than at 1000 K and 1 bar, and all else is at 0 K. With the Fermi level less than 2.15 eV above the valence-band top its energy is below zero, so it would form until it had pushed the Fermi level back.", "The size correction reaches 7.2 eV in the first supercell, so the energy at a charge of +7, +5, +4 and +3 is less sure. HSE06 often makes so wide a gap too narrow, by a few tenths of an eV or, in the widest, by over 2 eV, so levels may lie further from one edge or both than is given, and one just inside the true gap may be missed. The edges' error also passes into the formation energies of charged states, and of those with a shallow or localised carrier.", "The chemical potentials rest on energies at 0 K in r²SCAN, by our DFT code, of the elements, the host and any competing phases, each relaxed within its symmetry and searched for lower magnetic states in small cells. Those phases were picked from lists of known and predicted crystals by earlier calculations and learned potentials' estimates, so one may have been missed. Unmeasured cells that seem to be only the host with a little of the guest weren't counted.", "The potentials depend on a compound of which our lists have no measured structure. If it isn't really so stable, the defect would usually cost less."], "on HSE06": ["Our DFT code then relaxed the perfect cell and nine of the defect's structures in HSE06, on the same lattice. The perfect cell's atoms moved by up to 0.01 Å, which gained 0.02 eV, and the defect's structures were given the same moves beforehand. The valence-band top and the gap of 6.64 eV are HSE06's by our DFT code for the crystal's own cell, whose atoms were relaxed likewise, but on a k-mesh and with its symmetry kept. That hardly changed the gap.", "At each structure's end our DFT code searched for a lower electronic state, with the net spin free. The atoms were held in that search, so it can miss a state that is lower only once they have moved. For the states that count it found none more than 0.03 eV lower.", "With r²SCAN, VASP also relaxed the states that are stable or nearly so in a larger supercell, of 132 atoms whose images lie 12.8 Å apart, and corrected them likewise. That changed their energies by +0.44 eV at +7, +0.40 eV at +6, +0.27 eV at +5, +0.17 eV at +4, +0.04 eV at +3, −0.16 eV at +2, −0.08 eV at +1, −0.03 eV at 0 and −0.07 eV at −1. HSE06 wasn't run in that cell, and its energies at those charges are given the same changes. A still larger cell might move a level by up to as much again, either way. Any other charge takes the change of the nearest one that was repeated, or of that one's earlier structure where the larger cell chose another.", "As the Fermi level rises through the gap, the defect's charge goes from +7 to +5, then +1, then −1. (+7/+5) lies 2.65 eV above the valence-band top and 3.99 eV below the conduction-band bottom. It takes more than one electron at once (negative U), and there the charge +6 lies 1.06 eV higher. (+5/+1) lies 3.04 eV above the valence-band top and 3.59 eV below the conduction-band bottom. It takes more than one electron at once (negative U), and there the charge +4 lies 1.07 eV higher, +3 lies 0.02 eV higher and +2 lies 0.25 eV higher. (+1/−1) lies 3.41 eV above the valence-band top and 3.23 eV below the conduction-band bottom. It takes more than one electron at once (negative U), and there the charge 0 lies 0.16 eV higher.", "Counting from the valence-band top, the study from r²SCAN's energies, in the same gap, has (+7/+5) at 2.50 eV; (+5/+3) at 2.82 eV; (+3/+1) at 2.95 eV; (+1/−1) at 3.32 eV.", "At a charge of −1, it has 4 Y at 2.49 to 2.59 Å and 3 F at 2.84 to 2.90 Å, where O had 4 Y at 2.26 Å and 3 F at 2.72 Å, and lies 0.4 Å off the site. At a charge of +1, it has 1 O at 1.79 Å, 1 Y at 2.46 Å and 2 F at 2.85 to 2.90 Å, where O had 4 Y at 2.26 Å and 3 F at 2.72 Å (of which 3 Y are now 2.52 to 2.72 Å away and 1 F is now 2.97 Å away), and lies 0.5 Å off the site. At a charge of +7, it has 4 O at 1.54 Å and 1 F at 2.65 Å, where O had 4 Y at 2.26 Å and 3 F at 2.72 Å (of which 4 Y are now 2.88 to 4.88 Å away and 2 F are now 4.57 to 4.69 Å away), and lies 2.5 Å off the site, and one F atom has moved 2.8 Å towards the defect's site.", "At a charge of +3 it can rearrange, but the best such structure that was found misses being stable by 0.02 eV where it comes nearest: it has 2 O at 1.67 Å and 1 F at 2.90 Å, where O had 4 Y at 2.26 Å and 3 F at 2.72 Å (of which 4 Y are now 2.46 to 2.92 Å away and 2 F are now 2.96 to 3.04 Å away), and lies 0.7 Å off the site, and one O atom has moved 0.8 Å towards the defect's site.", "The defect's own relaxation in HSE06 gained 0.04 eV at +7, 0.03 eV at +6, 0.03 eV at +5, 0.03 eV at +4, 0.02 eV at +3, 0.02 eV at +2, 0.02 eV at +1, 0.00 eV at 0 and 0.00 eV at −1.", "The following capture's numbers are only for information, and aren't settled, since one of its two states isn't counted as stable. At a charge of 0 the defect can capture an electron from the conduction-band bottom, which frees 3.38 eV. The atoms then move, by 2.1 amu^½ Å in mass-weighted distance, and give 1.05 eV to phonons, so the emission peaks at 2.33 eV. Of that relaxation, 0.46 eV is the correction for the cell's size, mostly for the ions' polarisation beyond it. The motion and its forces are only those within the cell. By the forces that set off that motion, the phonons' mean energy is 52 meV, and so the Huang–Rhys factor is 20. That makes the band 0.55 eV wide at half its height in the cold, and 0.63 eV at 300 K. The two states' parabolas cross 1.3 eV up, which is the classical barrier to capture without light. Any error in HSE06's gap passes into these energies. This capture is at the level (0/−1), 3.25 eV above the valence-band top and 3.38 eV below the conduction-band bottom. That isn't among the levels above, since the state at a charge of 0 misses being stable by 0.16 eV where it comes nearest. In that state, with one unpaired electron and 59% of the atoms' spin on one P, it has 4 Y at 2.54 to 2.70 Å, 3 F at 2.77 to 2.87 Å and 3 O at 2.89 to 3.07 Å, where O had 4 Y at 2.26 Å, 3 F at 2.72 Å and 3 O at 2.78 Å, and lies 0.4 Å off the site.", "At a charge of +7 at least one starting structure didn't settle, or moved atoms too far out for this cell, and is left out. At a charge of +7 the correction for the cell's size is 5.9 eV. It takes the charge as a point, and hasn't been tested here at so high a charge, so what rests on that state is less sure than usual.", "HSE06 often makes so wide a gap too narrow, by a few tenths of an eV or, in the widest, by over 2 eV, so levels may lie further from one edge or both than is given, and one just inside the true gap may be missed."], "on DD-RSH-CAM": ["Our DFT code then relaxed the perfect cell and nine of the defect's structures in DD-RSH-CAM, on the same lattice. The perfect cell's atoms moved by up to 0.01 Å, which gained 0.02 eV, and the defect's structures were given the same moves beforehand. The valence-band top and the gap of 8.52 eV are DD-RSH-CAM's by our DFT code for the crystal's own cell, whose atoms were relaxed likewise, but on a k-mesh and with its symmetry kept. That hardly changed the gap. DD-RSH-CAM's share of exact exchange falls from 100% at short range to 31% at long range, which is the inverse of the crystal's electronic permittivity, and is half way between at 0.3 Å.", "At each structure's end our DFT code searched for a lower electronic state, with the net spin free. The atoms were held in that search, so it can miss a state that is lower only once they have moved. For the states that count it found none more than 0.03 eV lower.", "With r²SCAN, VASP also relaxed the states that are stable or nearly so in a larger supercell, of 132 atoms whose images lie 12.8 Å apart, and corrected them likewise. That changed their energies by +0.44 eV at +7, +0.40 eV at +6, +0.27 eV at +5, +0.17 eV at +4, +0.04 eV at +3, −0.16 eV at +2, −0.08 eV at +1, −0.03 eV at 0 and −0.07 eV at −1. DD-RSH-CAM wasn't run in that cell, and its energies at those charges are given the same changes. A still larger cell might move a level by up to as much again, either way. Any other charge takes the change of the nearest one that was repeated, or of that one's earlier structure where the larger cell chose another.", "As the Fermi level rises through the gap, the defect's charge goes from +7 to +5, then +1, then −1. (+7/+5) lies 4.03 eV above the valence-band top and 4.49 eV below the conduction-band bottom. It takes more than one electron at once (negative U), and there the charge +6 lies 0.84 eV higher. (+5/+1) lies 4.38 eV above the valence-band top and 4.14 eV below the conduction-band bottom. It takes more than one electron at once (negative U), and there the charge +4 lies 1.27 eV higher, +3 lies 0.18 eV higher and +2 lies 0.29 eV higher. (+1/−1) lies 4.59 eV above the valence-band top and 3.94 eV below the conduction-band bottom. It takes more than one electron at once (negative U), and there the charge 0 lies 0.13 eV higher.", "Counting from the valence-band top, the study from r²SCAN's energies, in HSE06's gap of 6.6 eV, has (+7/+5) at 2.50 eV; (+5/+3) at 2.82 eV; (+3/+1) at 2.95 eV; (+1/−1) at 3.32 eV. That puts (+7/+5) 4.14 eV, (+5/+3) 3.82 eV, (+3/+1) 3.69 eV and (+1/−1) 3.32 eV below HSE06's conduction-band bottom.", "At a charge of −1, it has 4 Y at 2.50 to 2.61 Å and 3 F at 2.88 to 2.94 Å, where O had 4 Y at 2.26 Å and 3 F at 2.72 Å, and lies 0.4 Å off the site. At a charge of +1, it has 1 O at 1.77 Å, 1 Y at 2.46 Å and 2 F at 2.86 to 2.92 Å, where O had 4 Y at 2.26 Å and 3 F at 2.72 Å (of which 3 Y are now 2.53 to 2.74 Å away and 1 F is now 2.99 Å away), and lies 0.5 Å off the site. At a charge of +7, it has 4 O at 1.52 Å and 1 F at 2.65 Å, where O had 4 Y at 2.26 Å and 3 F at 2.72 Å (of which 4 Y are now 2.89 to 4.87 Å away and 2 F are now 4.57 to 4.68 Å away), and lies 2.4 Å off the site, and one F atom has moved 2.8 Å towards the defect's site.", "At a charge of +3 it can rearrange, but the best such structure that was found misses being stable by 0.18 eV where it comes nearest: it has 2 O at 1.64 Å and 1 F at 2.92 Å, where O had 4 Y at 2.26 Å and 3 F at 2.72 Å (of which 4 Y are now 2.47 to 2.95 Å away and 2 F are now 2.98 to 3.05 Å away), and lies 0.7 Å off the site, and one O atom has moved 0.9 Å towards the defect's site.", "The defect's own relaxation in DD-RSH-CAM gained 0.10 eV at +7, 0.10 eV at +6, 0.10 eV at +5, 0.10 eV at +4, 0.08 eV at +3, 0.09 eV at +2, 0.06 eV at +1, 0.03 eV at 0 and 0.03 eV at −1.", "The following capture's numbers are only for information, and aren't settled, since one of its two states isn't counted as stable. At a charge of −1 the defect can capture a hole from the valence-band top, which frees 4.45 eV. The atoms then move, by 2.0 amu^½ Å in mass-weighted distance, and give 1.09 eV to phonons, so the emission peaks at 3.37 eV. Of that relaxation, 0.49 eV is the correction for the cell's size, mostly for the ions' polarisation beyond it. The motion and its forces are only those within the cell. By the forces that set off that motion, the phonons' mean energy is 53 meV, and so the Huang–Rhys factor is 20. That makes the band 0.57 eV wide at half its height in the cold, and 0.64 eV at 300 K. The two states' parabolas cross 2.6 eV up, which is the classical barrier to capture without light. Any error in DD-RSH-CAM's gap passes into these energies. This capture is at the level (0/−1), 4.45 eV above the valence-band top and 4.07 eV below the conduction-band bottom. That isn't among the levels above, since the state at a charge of 0 misses being stable by 0.13 eV where it comes nearest. In that state, with one unpaired electron and 62% of the atoms' spin on one P, it has 4 Y at 2.55 to 2.74 Å, 3 F at 2.80 to 2.90 Å and 3 O at 2.93 to 3.10 Å, where O had 4 Y at 2.26 Å, 3 F at 2.72 Å and 3 O at 2.77 Å, and lies 0.4 Å off the site.", "At a charge of +7 at least one starting structure didn't settle, or moved atoms too far out for this cell, and is left out. At a charge of +7 the correction for the cell's size is 6.0 eV. It takes the charge as a point, and hasn't been tested here at so high a charge, so what rests on that state is less sure than usual.", "In our tests on oxides of Zn, Cd or main-group metals, DD-RSH-CAM's gap was usually wider than the measured one, in nine of them by 0.7 eV on average. So this gap may be too wide, and levels may lie nearer one edge or both than is given."]}, "run_times": ["HSE06 single point, with a search for lower states, in our DFT code, 2 runs (66 atoms): 251 to 412 s each on 8 vCPUs (AMD EPYC, Intel Xeon).", "HSE06 relaxation, with a search for lower states, in our DFT code, 10 runs (66 atoms): 174 to 2,056 s each on 8 vCPUs (AMD EPYC, Intel Xeon).", "HSE06 band edges of the host in our DFT code (6 atoms): 12 s on 16 vCPUs (AMD EPYC).", "HSE06 relaxation of the host's own cell in our DFT code (6 atoms): 43 s on 8 vCPUs (AMD EPYC).", "HSE06 band edges of the host in our DFT code (6 atoms): 22 s on 8 vCPUs (AMD EPYC).", "DD-RSH-CAM single point, with a search for lower states, in our DFT code, 2 runs (66 atoms): 415 to 1,131 s each on 8 vCPUs (AMD EPYC).", "DD-RSH-CAM relaxation, with a search for lower states, in our DFT code, 10 runs (66 atoms): 368 to 2,782 s each on 8 vCPUs (AMD EPYC, Intel Xeon).", "DD-RSH-CAM band edges of the host in our DFT code (6 atoms): 27 s on 16 vCPUs (AMD EPYC).", "DD-RSH-CAM relaxation of the host's own cell in our DFT code (6 atoms): 59 s on 8 vCPUs (AMD EPYC).", "DD-RSH-CAM band edges of the host in our DFT code (6 atoms): 104 s on 8 vCPUs (Intel Xeon).", "HSE06 single point of a reference in our DFT code, 2 runs (2 to 4 atoms): 10 to 20 s each on 8 vCPUs (AMD EPYC).", "r²SCAN single point, with a search for lower states, in our DFT code, 6 runs (66 atoms): 31 to 281 s each on 8 vCPUs (AMD EPYC, Intel Xeon).", "r²SCAN single point of a reference in our DFT code, 2 runs (2 to 4 atoms): 7 to 12 s each on 8 vCPUs (AMD EPYC, Intel Xeon).", "G₀W₀ of the host in our DFT code (6 atoms): 42 s on 16 vCPUs (AMD EPYC).", "G₀W₀ of a doped supercell in our DFT code, 3 runs (66 atoms): 57 to 94 s each on 16 vCPUs (AMD EPYC)."]}